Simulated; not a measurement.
{"formula": "CrPdAl2", "space_group": "P4/mmm", "property": "Bader charges", "method": {"name": "r²SCAN, with Bader's analysis of the density", "program": "our DFT code", "known_error": "In our tests on over 100 crystals, our DFT code's and VASP's mean charges of an element differed by 0.01 e in the median, and by about 0.3 e at most, in perchlorates, where our DFT code's match a calculation with all the electrons."}, "notes": ["A Bader charge is not an oxidation state: in a salt it's usually smaller, and in an alloy it also counts how the atoms share the space.", "Our own script averages the atoms' charges, and gives any maximum of the density on a bond between two like atoms of a non-metal or metalloid to those atoms.", "Electrons between the atoms, as in an electride, count as an atom's unless the density has a maximum there.", "The remaining notes are on the crystal's structure and ground state.", "r²SCAN puts the magnetic metals Cr, Fe and Co too low in energy beside many of their compounds, so one that has been made can seem unstable, most of all where that element is among its competing phases.", "r²SCAN can give a metal moments that are too large, or that the real one lacks, and can choose the wrong order."], "structure": {"cell": {"a": 3.096, "c": 6.025}, "sites": [["Cr", "1a", 0, 0, 0], ["Pd", "1b", 0, 0, 0.5], ["Al", "2h", 0.5, 0.5, 0.2576]], "relaxed_in": "r²SCAN", "starting_structure": "a calculated one from the Alexandria database"}, "values": {"mean_charges_e": {"Cr": -0.23, "Pd": -2.03, "Al": 1.13}, "mean_basin_volumes_Å3": {"Cr": 15.7, "Pd": 22.6, "Al": 9.7}}, "ground_state": {"method": "r²SCAN", "program": "our DFT code", "energy_above_hull_meV_per_atom": 59, "magnetic_order": "antiferromagnetic"}, "run_times": {"this_property": ["Our DFT code, r²SCAN single point with Bader charges (8 atoms, 800 k-points, spin-polarised): 55 s on 4 vCPUs (Intel Xeon)."]}}